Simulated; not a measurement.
{"formula": "MoPd4Pt", "space_group": "P2/m", "property": "plasma frequency and Fermi velocity", "method": {"name": "r²SCAN", "program": "The DFT code and BoltzTraP2 26.3.1", "known_error": "In our tests on 28 metals, its plasma frequencies missed the measured ones by 13% in the median and were mostly too high, most of all in the magnets Fe and FeSn, at 1.7 and 2.6 times the measured."}, "notes": ["BoltzTraP2 interpolated the bands from 1593 irreducible k-points. The sums over the Fermi surface are at 300 K, without spin–orbit coupling. The plasma frequency is Drude's, unscreened. All electrons are taken to have one mean free path λ, which isn't calculated. Correlations that make electrons heavier are left out."], "structure": {"cell": {"a": 4.816, "b": 2.758, "c": 6.767, "beta": 90.71}, "sites": [["Mo", "1a", 0, 0, 0], ["Pd", "2m", 0.3248, 0, 0.3287], ["Pd", "2n", 0.165, 0.5, 0.671], ["Pt", "1e", 0.5, 0.5, 0]], "relaxed_in": "r²SCAN", "starting_structure": "a calculated one from the Alexandria database"}, "values": {"plasma_frequency_eV": 5.19, "rms_fermi_velocity_1e5_m_per_s": 4.13, "resistivity_times_mean_free_path_1e-16_ohm_m2": 8.46, "lowest_plasma_frequency_eV": 3.22, "highest_plasma_frequency_eV": 6.58, "resistivity_times_mean_free_path_along_best_axis_1e-16_ohm_m2": 5.36, "resistivity_times_mean_free_path_along_worst_axis_1e-16_ohm_m2": 19.8}, "ground_state": {"method": "r²SCAN", "program": "dft", "energy_above_hull_meV_per_atom": 65, "magnetic_order": "none"}, "notes_on_the_results": {"notes": ["The plasma frequency is 6.58 eV along b, 5.21 at 8° from a and 3.22 at 8° from the normal to the ab plane, with a root mean square of 5.19. On their own k-mesh, these sums have 0.90 states per eV and atom at the Fermi level.", "The resistivity times λ is 5.36 × 10⁻¹⁶ Ω m² along b, 8.50 at 7° from a and 19.8 at 7° from the normal to the ab plane, with a harmonic mean of 8.46."]}, "run_times": {"this_property": ["r²SCAN single point with band energies (6 atoms, 448 k-points, bands at 216 k-points): 20 s on 4 vCPUs (AMD EPYC).", "r²SCAN single point with band energies, 5 runs (6 atoms, 448 k-points): from 10 s (bands at 320 k-points) to 11 s (bands at 796 k-points) on 16 vCPUs (AMD EPYC), summing to 54 s.", "BoltzTraP2, band interpolation and Boltzmann transport, 3 runs (6 atoms, 11 bands): from 7 s (216 irreducible k-points) to 20 s (1,593 irreducible k-points) on 4 vCPUs (AMD EPYC), summing to 36 s.", "Together these used 18 vCPU-minutes."]}}